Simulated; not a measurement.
{"formula": "RbFeTaSe3", "space_group": "P2_1/m", "property": "electric field gradients and quadrupole couplings", "method": {"name": "r²SCAN", "program": "dft", "known_error": "In our tests on 74 crystals, none a known magnet or with a U, 83 quadrupole couplings lay typically 10% from the measured ones, but small ones can be far off, and in four salts with nearly degenerate d orbitals Fe's Mössbauer splittings were mostly 1.6 to 3 times too large."}, "notes": ["The gradients are for atoms at rest. Vzz is the tensor's principal value of largest size. A coupling is the size of eQVzz/h, for the isotope's tabulated quadrupole moment Q (Stone, IAEA, INDC(NDS)-0833, 2021). A site's number counts its element's sites in the structure's order.", "Spin–orbit coupling is left out, which can move the gradients at and beside Ta. In our tests it moved some heavy elements' by next to nothing, and Bi's in Bi₂Se₃ by over half.", "The gradients are those of the magnetic state, whose order, uneven filling of the orbitals or slight distortion can give a site a gradient or an asymmetry that the structure's symmetry forbids. Where it makes a site's atoms differ, the largest is given. An NQR line leaves out the hyperfine field of that order, which would split it.", "The remaining notes are on the crystal's structure and ground state.", "r²SCAN's large moments can open a gap in a chalcogenide or pnictide of Fe, Co or Ni that is really a metal, as FeSe is, though a real gap may also be over twice as wide.", "r²SCAN can choose the wrong magnetic order, or give one to a crystal that really has none.", "r²SCAN puts the magnetic metals Cr, Fe and Co too low in energy beside many of their compounds, so this crystal's energy above the hull may be too high."], "caution": "Some of these results are doubtful; see the notes after them.", "structure": {"cell": {"a": 8.91, "b": 3.684, "c": 10.047, "beta": 117.87}, "sites": [["Rb", "2e", 0.245, 0.25, 0.2375], ["Fe", "2e", 0.4151, 0.25, 0.8958], ["Ta", "2e", 0.7933, 0.25, 0.3192], ["Se", "2e", 0.3921, 0.25, 0.6462], ["Se", "2e", 0.7333, 0.25, 0.0439], ["Se", "2e", 0.9684, 0.25, 0.6267]], "relaxed_in": "r²SCAN", "starting_structure": "a guess, made by putting other elements into a known structure and scaling its cell"}, "values": {"sites": {"Rb": {"Vzz_1e21_V_per_m2": -5.26, "asymmetry": 0.37, "Vzz_axis": "at 33° to its shortest bond (to Se)", "isotope": "87Rb", "quadrupole_coupling_size_MHz": 17.0, "highest_NQR_line_MHz": 8.68}, "Fe": {"Vzz_1e21_V_per_m2": -1.69, "asymmetry": 0.53}, "Ta": {"Vzz_1e21_V_per_m2": -6.6, "asymmetry": 0.1, "isotope": "181Ta", "quadrupole_coupling_size_MHz": 506, "highest_NQR_line_MHz": 108}, "Se1": {"Vzz_1e21_V_per_m2": 6.21, "asymmetry": 0.81}, "Se2": {"Vzz_1e21_V_per_m2": 5.25, "asymmetry": 0.84}, "Se3": {"Vzz_1e21_V_per_m2": -7.37, "asymmetry": 0.4}}}, "ground_state": {"method": "r²SCAN", "program": "dft", "energy_above_hull_meV_per_atom": 43, "magnetic_order": "antiferromagnetic", "kind_of_order_is_decided_in_this_method": false}, "notes_on_the_results": {"notes": ["Where the asymmetry is near 1, Vzz's sign and axis say little.", "The remaining notes are on the crystal's structure and ground state.", "The magnetic order is undecided, since the lowest states are too close to rank with confidence."]}, "run_times": {"this_property": ["r²SCAN single point with electric field gradients (24 atoms, 160 k-points, spin-polarised): 2.1 min on 16 vCPUs (Intel Xeon)."]}}